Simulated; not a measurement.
{"formula": "Ti2MnPt3", "space_group": "P4/mmm", "property": "plasma frequency and Fermi velocity", "method": {"name": "r²SCAN", "program": "The DFT code and BoltzTraP2 26.3.1", "known_error": "In our tests on 28 metals, its plasma frequencies missed the measured ones by 13% in the median and were mostly too high, most of all in the magnets Fe and FeSn, at 1.7 and 2.6 times the measured."}, "notes": ["BoltzTraP2 interpolated the bands from 741 irreducible k-points. The sums over the Fermi surface are at 300 K, without spin–orbit coupling. The plasma frequency is Drude's, unscreened. All electrons are taken to have one mean free path λ, which isn't calculated. Correlations that make electrons heavier are left out.", "These are the figures of the magnetic order that is given, and can change much with that order.", "The remaining notes are on the crystal's structure and ground state.", "r²SCAN can give a metal moments that are too large, or that the real one lacks, and can choose the wrong order."], "caution": "The crystal's structure or ground state is in some doubt; see the notes after the results.", "values": {"plasma_frequency_eV": 3.81, "rms_fermi_velocity_1e5_m_per_s": 4.51, "resistivity_times_mean_free_path_1e-16_ohm_m2": 16.7, "lowest_plasma_frequency_eV": 3.12, "highest_plasma_frequency_eV": 4.11, "resistivity_times_mean_free_path_along_best_axis_1e-16_ohm_m2": 14.7, "resistivity_times_mean_free_path_along_worst_axis_1e-16_ohm_m2": 22.8, "spin_polarisation_of_current_percent": 11}, "structure": {"cell": {"a": 2.822, "c": 11.419}, "sites": [["Ti", "2g", 0, 0, 0.3306], ["Mn", "1a", 0, 0, 0], ["Pt", "1d", 0.5, 0.5, 0.5], ["Pt", "2h", 0.5, 0.5, 0.165]], "relaxed_in": "r²SCAN", "starting_structure": "a calculated one from the Alexandria database"}, "ground_state": {"method": "r²SCAN", "program": "dft", "energy_above_hull_meV_per_atom": 9, "magnetic_order": "ferrimagnetic", "kind_of_order_is_decided_in_this_method": false}, "notes_on_the_results": {"notes": ["The plasma frequency is 4.11 eV in the ab plane and 3.12 along c, with a root mean square of 3.81.", "The resistivity times λ is 14.7 × 10⁻¹⁶ Ω m² in the ab plane and 22.8 along c, with a harmonic mean of 16.7.", "The mean plasma frequency is 2.84 eV for the majority spin and 2.54 eV for the minority spin, which add in squares. In these sums the two spins have 0.23 and 0.18 states per eV and atom, with root-mean-square velocities of 4.49 and 4.52 × 10⁵ m/s. With one relaxation time, the current's spin polarisation is 11%, in favour of the majority spin.", "The remaining notes are on the crystal's structure and ground state.", "The magnetic order is undecided, since the lowest states are too close to rank with confidence."]}, "run_times": {"this_property": ["r²SCAN single point with band energies, 8 runs (12 atoms, 675 k-points, spin-polarised): from 17 s (bands at 51 k-points) to 75 s (bands at 320 k-points) on 16 vCPUs, summing to 5.6 min.", "BoltzTraP2, band interpolation and Boltzmann transport, 4 runs (12 atoms): from 7 s (19 bands, 51 irreducible k-points) to 11 s (20 bands, 741 irreducible k-points) on 4 vCPUs (AMD EPYC), summing to 34 s.", "Together these used 92 vCPU-minutes."]}}